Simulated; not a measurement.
{"formula": "La3Y13O24", "space_group": "C2", "property": "surface energy and band edges", "of": {"face": "(0 0 1)", "terminations": ["La3YO6, with YO2 at 1.71 Å beneath it as cut", "YO2, with Y2O at 0.24 Å, YO2 at 0.43 Å and O at 0.57 Å beneath it as cut"]}, "method": {"name": "r²SCAN on a slab, with HSE06 for the band edges that are marked so", "program": "dft", "known_error": "In our tests on ten faces, ionisation energies were on average 0.4 eV off in HSE06 and 0.8 in r²SCAN, and up to 1.1 and 1.7 too low (MgO), and seven faces' affinities 0.3 and 0.4 eV off on average, and up to 0.9 and 1.2; the surface energy is untested."}, "notes": ["The band edges are the crystal's own, and leave out the face's states in the gap, which either side may hold.", "The cut breaks 8.6 Y–O (2.26 to 2.35 Å) and 6.1 La–O (2.37 to 2.49 Å) bonds per nm², for the two new faces together.", "The slab's two sides differ, so its energy and stress are their means, and any pair of numbers is in the order of the terminations.", "The slab is bare and stoichiometric. A learned potential (PET-OMat) chose its cut and starting positions, from which r²SCAN relaxed it, with its middle held. A reconstruction may have been missed.", "The remaining notes are on the crystal's structure and ground state.", "The gap in r²SCAN is typically 20 to 30% too narrow, by our tests."], "caution": "Some of these results are doubtful; see the notes after them.", "values": {"mean_surface_energy_J_per_m2": 1.16, "ionisation_energy_eV": [4.22, 5.13], "electron_affinity_eV": [0.03, 0.95], "ionisation_energy_hse06_eV": [4.86, 5.81], "electron_affinity_hse06_eV": [-0.36, 0.59], "filled_surface_states_above_valence_top_eV": 0.21, "empty_surface_states_below_conduction_bottom_eV": 0.8, "mean_tensile_surface_stress_averaged_over_directions_N_per_m": 0.6, "outer_atoms_move_out_from_slab_middle_A": [{"La": -0.03, "O": {"least": -0.35, "greatest": -0.04}, "Y": -0.29}, {"O": -0.03, "Y": -0.22}]}, "structure": {"cell": {"a": 15.157, "b": 10.759, "c": 10.746, "beta": 134.78}, "sites": [["La", "2a", 0, 0, 0], ["La", "4c", 0.2199, 0.5264, 0.9707], ["Y", "2a", 0, 0.4899, 0], ["Y", "2b", 0, 0.0599, 0.5], ["Y", "2b", 0, 0.5624, 0.5], ["Y", "4c", 0.0048, 0.7742, 0.2538], ["Y", "4c", 0.0065, 0.2806, 0.2618], ["Y", "4c", 0.2191, 0.0282, 0.4716], ["Y", "4c", 0.2476, 0.7792, 0.7123], ["Y", "4c", 0.2492, 0.2751, 0.7792], ["O", "4c", 0.0971, 0.406, 0.7005], ["O", "4c", 0.0968, 0.6467, 0.9926], ["O", "4c", 0.098, 0.9076, 0.4873], ["O", "4c", 0.1056, 0.153, 0.2232], ["O", "4c", 0.1229, 0.1422, 0.771], ["O", "4c", 0.1275, 0.9043, 0.9759], ["O", "4c", 0.1298, 0.636, 0.478], ["O", "4c", 0.131, 0.4204, 0.2822], ["O", "4c", 0.1329, 0.3649, 0.0162], ["O", "4c", 0.134, 0.6855, 0.7497], ["O", "4c", 0.1421, 0.1761, 0.5242], ["O", "4c", 0.1487, 0.8749, 0.2736]], "relaxed_in": "r²SCAN", "starting_structure": "a guess, made by putting other elements into another crystal's structure, and relaxing or resizing it with learned potentials", "slab": {"atoms": 120, "thickness_A": 22.9, "surface_cell": {"a": 9.29, "b": 9.29, "gamma": 109.3}}}, "ground_state": {"method": "r²SCAN", "program": "dft", "energy_above_hull_meV_per_atom": 17, "magnetic_order": "none"}, "notes_on_the_results": {"notes": ["The lowest of the face's empty states lies only 0.83 eV under the lower of the two vacuum levels. If it's on that side, it may reach well outside the face."]}, "run_times": {"this_property": ["The learned potential PET-OMat, first guess at the structure, which DFT may not use (40 atoms): 9 s on 4 vCPUs (AMD EPYC).", "The learned potential PET-OMat, screening and relaxations of candidate slabs, 5 runs: from 70 s (at most 128 atoms, 1 face) to 5.0 min (at most 128 atoms, 12 faces) on 16 vCPUs (AMD EPYC), summing to 15 min.", "r²SCAN single point, 16 runs: from 19 s (40 atoms, 32 k-points) to 3.9 min (240 atoms, 4 k-points, cell with vacuum) on 16 vCPUs (AMD EPYC), summing to 23 min.", "r²SCAN relaxation in a fixed cell, 4 runs (4 k-points, cell with vacuum): from 27 s (80 atoms, 5 steps) to 6.5 min (240 atoms, 6 steps) on 16 vCPUs (AMD EPYC), summing to 11 min.", "r²SCAN single point with band energies, 2 runs (bands at 14 k-points, cell with vacuum): 3.3 min (120 atoms, 9 k-points) and 14 min (240 atoms, 4 k-points) on 16 vCPUs (AMD EPYC).", "r²SCAN single point with band energies, 2 runs (40 atoms, bands at 1 k-point): 24 s (2×2×2 k-mesh) and 36 s (16 k-points) on 4 vCPUs (AMD EPYC).", "HSE06 single point with band energies (40 atoms, 2×2×2 k-mesh, bands at 1 k-point): 91 s on 16 vCPUs (Intel Xeon).", "HSE06 single point, 2 runs (cell with vacuum): 2.1 min (80 atoms, 4 k-points) and 2.7 min (160 atoms, 1 k-point) on 16 vCPUs (AMD EPYC).", "Together these used 19 vCPU-hours.", "These runs were for 6 cuts of its faces together."]}}